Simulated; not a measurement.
{"formula": "Rb2NiVS4", "space_group": "Fddd", "property": "electric field gradients and quadrupole couplings", "method": {"name": "r²SCAN+rVV10", "program": "our DFT code", "known_error": "In our tests on 74 crystals, none a known magnet or with a U, 83 quadrupole couplings lay typically 10% from the measured ones, but small ones can be far off, and in four salts with nearly degenerate d orbitals Fe's Mössbauer splittings were mostly 1.6 to 3 times too large."}, "notes": ["The gradients are for atoms at rest. Vzz is the tensor's principal value of largest size. A coupling is the size of eQVzz/h, for the isotope's tabulated quadrupole moment Q (Stone, IAEA, INDC(NDS)-0833, 2021).", "The gradient at Ni is less sure than the known error says. In our repeats of gradients over 0.3 × 10²¹ V/m² that passed our other checks, our DFT code's and VASP's sizes differed by over a quarter at 17 of 48 sites of Ni and 12 of 44 of Ir, against 4% of all others.", "The gradients are those of the magnetic state, whose order, uneven filling of the orbitals or slight distortion can give a site a gradient or an asymmetry that the structure's symmetry forbids. Where it makes a site's atoms differ, the largest is given. An NQR line leaves out the hyperfine field of that order, which would split it.", "The remaining notes are on the crystal's structure and ground state.", "r²SCAN's large moments can open a gap in a chalcogenide or pnictide of Fe, Co or Ni that is really a metal, as FeSe is, though a real gap may also be over twice as wide.", "r²SCAN+rVV10 can choose the wrong magnetic order, or give one to a crystal that really has none."], "caution": "Some of these results are doubtful; see the notes after them.", "structure": {"origin_choice": 2, "cell": {"a": 5.36, "b": 13.279, "c": 22.977}, "sites": [["Rb", "16g", 0.125, 0.125, 0.3014], ["Ni", "8a", 0.125, 0.125, 0.125], ["V", "8b", 0.125, 0.125, 0.625], ["S", "32h", 0.1171, 0.2791, 0.8231]], "relaxed_in": "r²SCAN+rVV10", "starting_structure": "a calculated one from the Alexandria database"}, "values": {"sites": {"Rb": {"Vzz_1e21_V_per_m2": 2.64, "asymmetry": 0.96, "isotope": "87Rb", "quadrupole_coupling_size_MHz": 8.52, "highest_NQR_line_MHz": 4.87}, "Ni": {"Vzz_1e21_V_per_m2": -14.0, "asymmetry": 0.22, "isotope": "61Ni", "quadrupole_coupling_size_MHz": 54.7, "highest_NQR_line_MHz": 27.6}, "V": {"Vzz_1e21_V_per_m2": -3.13, "asymmetry": 0.68, "Vzz_axis": "along a", "isotope": "51V", "quadrupole_coupling_size_MHz": 3.94, "highest_NQR_line_MHz": 0.802}, "S": {"Vzz_1e21_V_per_m2": 4.12, "asymmetry": 0.6, "isotope": "33S", "quadrupole_coupling_size_MHz": 6.91, "highest_NQR_line_MHz": 3.66}}}, "ground_state": {"method": "r²SCAN+rVV10", "program": "our DFT code", "energy_above_hull_meV_per_atom": 0, "magnetic_order": "antiferromagnetic"}, "notes_on_the_results": {"notes": ["By Löwdin's projections, V's d orbitals hold 3.83 electrons, and dxy + dx²−y² − (dxz + dyz)/2 − dz² is −0.07, with z along the axis of Vzz. These counts move charge from anions to cations, so they compare only between sites with like neighbours, and to about 0.03 electron. A positive imbalance makes Vzz more positive, but uneven p orbitals, which aren't counted, often outweigh it.", "Where the asymmetry is near 1, Vzz's sign and axis say little."]}, "run_times": {"this_property": ["Our DFT code, r²SCAN+rVV10 single point with electric field gradients (16 atoms, 160 k-points, spin-polarised): 57 s on 16 vCPUs (AMD EPYC).", "Our DFT code, r²SCAN+rVV10 single point (16 atoms, 160 k-points, spin-polarised): 65 s on 16 vCPUs (AMD EPYC).", "Together these used 33 vCPU-minutes."]}}